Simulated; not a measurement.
{"formula": "K6Si2O7", "space_group": "P2_1/c", "property": "point defect", "of": {"defect": "Cl on O's site", "site": ["O", "4e", 0.4279, 0.6589, 0.6287]}, "method": {"name": "r²SCAN supercell at one k-point, searched from several starting structures in PBEsol, relaxed in VASP, given its energies by single points in our DFT code, corrected for its size, and set against HSE06's band edges", "program": "VASP 6.6.1 for the supercells' structures, with our DFT code for their energies, our DFT code for the band edges and the permittivity, and pydefect 0.10.1 for the correction", "known_error": "Twenty donors' levels were 0.15 eV from measured ones on average, but the seven deeper than 0.1 eV were 0.4 off and the worst 1.4; formation energies were 0.5 eV off for Schottky and Frenkel pairs, nearly all in halides, and a like calculation of neutral oxygen vacancies was 0.8 eV off. All those tests but the oxygen vacancies' had VASP's energies for the supercells, and not our DFT code's. The cells weren't relaxed again in our DFT code, which would usually change the energies only slightly. A capture's relaxation and emission peak are more sensitive to that."}, "notes": ["The remaining notes are on the crystal's structure and ground state.", "The gap in r²SCAN is typically 20 to 30% too narrow, by our tests."], "caution": "Some of these results are doubtful; see the notes after them.", "values": {"host_band_gap_eV": 5.25, "stable_charges": [1, 0, -1], "transition_levels": [{"charges": "+1/0", "above_valence_band_eV": 4.08, "below_conduction_band_eV": 1.17}, {"charges": "0/-1", "above_valence_band_eV": 4.35, "below_conduction_band_eV": 0.9}], "formation_energy_with_fermi_level_at_valence_band_top_eV": {"+1": -1.36, "0": 2.73, "-1": 7.08}, "formation_energy_with_fermi_level_in_mid_gap_eV": 1.27, "growth_for_these_energies": {"favours_the_defect": "most", "chemical_potentials_from_elements_at_0_K_eV": {"Cl": -4.41, "O": -4.96}, "in_equilibrium_with": ["solid K₂SiO₃ (structure by analogy)", "solid KCl from the Materials Project", "solid KSi from the Materials Project"]}, "unpaired_electrons": {"+1": 0, "0": 1, "-1": 0}, "capture_of_a_carrier": {"charge_before": 0, "captures": "hole", "zero_phonon_line_eV": 4.09, "relaxation_energy_eV": 2.59, "mean_phonon_energy_meV": 50, "huang_rhys_factor": 52.0, "classical_barrier_to_nonradiative_capture_eV": 0.21, "emission_peak_if_radiative_eV": 1.49, "emission_width_at_300_K_eV": 0.98}}, "structure": {"cell": {"a": 6.436, "b": 8.87, "c": 10.855, "beta": 124.88}, "sites": [["K", "4e", 0.1028, 0.2179, 0.2224], ["K", "4e", 0.2931, 0.5262, 0.0454], ["K", "4e", 0.4708, 0.149, 0.0857], ["Si", "4e", 0.174, 0.636, 0.6263], ["O", "2a", 0, 0, 0], ["O", "4e", 0.0054, 0.2147, 0.4346], ["O", "4e", 0.2391, 0.5818, 0.7878], ["O", "4e", 0.4279, 0.6589, 0.6287]], "relaxed_in": "r²SCAN", "starting_structure": "a measured one from the Crystallography Open Database"}, "ground_state": {"method": "r²SCAN", "program": "our DFT code", "energy_above_hull_meV_per_atom": 0, "magnetic_order": "none"}, "notes_on_the_results": {"notes": ["Charges from +1 to −1 were calculated, in a supercell of 60 atoms whose images lie 10.9 Å apart. There, at one mean-value k-point, away from Γ, VASP relaxed 13 defect structures with PBEsol, and then, with r²SCAN, the best at each charge that the defect held. A relaxation stops, often at its first step in the second functional, once it is predicted to gain under 4 meV more in the first or 8 meV in the second, and that gain is counted. One that runs out of steps may have up to 50 meV left. The size correction (after Kumagai and Oba) uses a static permittivity of 6.3 to 7.8 by axis. Of three sites it is on the one that is lowest at a charge of +1, by 0.42 and 2.13 eV in PBEsol. Its other charges were started only there, and on another site its levels may differ. Of the four sites that O has, only three were calculated.", "Aligned by the mean electrostatic potential, HSE06's valence-band top lies 0.78 eV below r²SCAN's, and its conduction-band bottom 0.22 eV above r²SCAN's, whose gap is 4.24 eV with the supercell's settings. Unless it is said below, a deep level stays put while those edges move, so its depth changes by that edge's shift.", "The formation energies and levels are from single points in our DFT code with r²SCAN, at the same k-point, on the structures that VASP relaxed: the perfect cell's and the defect's at charges of +1, 0 and −1. The elements' energies are our DFT code's too, as the chemical potentials are. The structures, the spins, the orbitals that decide which states count and the relaxation that follows a capture are VASP's. So are r²SCAN's own gap and band edges above, and the energy by which the perfect crystal traps a carrier, which therefore compares only roughly with the energies here.", "At a charge of +1, it has 1 Si at 2.21 Å and 4 K at 2.94 to 3.12 Å, where O had 1 Si at 1.63 Å and 4 K at 2.71 to 2.91 Å, and lies 0.3 Å off the site. At a charge of 0, with one unpaired electron and 60% of the atoms' spin on one Si and two O, it has 6 K at 2.81 to 3.21 Å, 1 Si at 3.13 Å and 3 O at 3.13 to 3.32 Å, where O had 1 Si at 1.63 Å, 3 O at 2.67 to 2.71 Å and 6 K at 2.71 to 3.34 Å, and lies 0.6 Å off the site, and one Si atom has moved 1.0 Å away from the defect's site. At a charge of −1, it has 4 K at 2.78 to 3.01 Å, 1 Si at 3.18 Å and 2 O at 3.32 Å, where O had 1 Si at 1.63 Å, 2 O at 2.67 to 2.70 Å and 4 K at 2.71 to 2.91 Å, and lies 0.8 Å off the site, and one O atom has moved 1.9 Å away from the defect's site.", "At a charge of 0 the defect can capture a hole from the valence-band top, which frees 4.09 eV. The atoms then move, by 5.0 amu^½ Å in mass-weighted distance, and give 2.59 eV to phonons, so the emission peaks at 1.49 eV. Of that relaxation, 0.40 eV is the correction for the cell's size, mostly for the ions' polarisation beyond it. The motion and its forces are only those within the cell. By the forces that set off that motion, the phonons' mean energy is 50 meV, and so the Huang–Rhys factor is 52. That makes the band 0.85 eV wide at half its height in the cold, and 0.98 eV at 300 K. The two states' parabolas cross 0.21 eV up, which is the classical barrier to capture without light. Any error in HSE06's gap passes into these energies. Stiff modes rule the phonons' mean energy, so the Huang–Rhys factor is a lower bound. The hole is taken from its band's edge, though by this method it first traps itself in this crystal, by 0.83 eV, which would lower the zero-phonon line by as much. In our tests in GaN, this method's emission peaks were 0.15 to 0.9 eV too low.", "Cl₂ and O₂ are taken as no richer than at 1000 K and 1 bar, and all else is at 0 K. With the Fermi level less than 1.36 eV above the valence-band top its energy is below zero, so it would form until it had pushed the Fermi level back. The supercell's shape and volume were held, and the strain around this Cl reaches its images, so the formation energies may be too high or too low.", "Only the nearest neighbours are listed, so longer bonds may be left out. HSE06 often makes so wide a gap too narrow, by a few tenths of an eV or, in the widest, by over 2 eV, so levels may lie further from one edge or both than is given, and one just inside the true gap may be missed. The edges' error also passes into the formation energies of charged states, and of those with a shallow or localised carrier."]}, "run_times": {"this_property": ["Our DFT code, r²SCAN single point (30 atoms, 24 k-points): 13 s on 4 vCPUs (AMD EPYC).", "Our DFT code, HSE06 single point (30 atoms, 12 k-points): 91 s on 16 vCPUs (AMD EPYC).", "Our DFT code, r²SCAN single point with band energies (30 atoms, 40 k-points, bands at 4 k-points): 10 s on 16 vCPUs (AMD EPYC).", "Our DFT code, r²SCAN DFPT Γ-point phonons, permittivity and Born charges with their ground state (30 atoms, 24 k-points, further k-points of its own for the field's response): 84 s on 16 vCPUs (AMD EPYC).", "pydefect, finite-size charge corrections, 14 runs: 2 to 3 s each on 4 vCPUs (Intel Xeon), summing to 33 s.", "Our DFT code, r²SCAN single point, 4 runs (60 atoms, 1 k-point): from 14 s to 67 s (spin-polarised) on 4 vCPUs (Intel Xeon), summing to 2.8 min.", "Its runs, timed or not, include those on the perfect crystal, and any on an element, but not those behind its hull of competing phases."]}}